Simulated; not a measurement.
{"formula": "Zr3Fe3CuGe2", "space_group": "P-62m", "property": "plasma frequency and Fermi velocity", "method": {"name": "r²SCAN", "program": "The DFT code and BoltzTraP2 26.3.1", "known_error": "In our tests on 28 metals, its plasma frequencies missed the measured ones by 13% in the median and were mostly too high, most of all in the magnets Fe and FeSn, at 1.7 and 2.6 times the measured."}, "notes": ["BoltzTraP2 interpolated the bands from 126 irreducible k-points. The sums over the Fermi surface are at 300 K, without spin–orbit coupling. The plasma frequency is Drude's, unscreened. All electrons are taken to have one mean free path λ, which isn't calculated. Correlations that make electrons heavier are left out.", "These are the figures of the magnetic order that is given, and can change much with that order.", "The remaining notes are on the crystal's structure and ground state.", "r²SCAN puts the magnetic metals Cr, Fe and Co too low in energy beside many of their compounds, so one that has been made can seem unstable, most of all where that element is among its competing phases.", "r²SCAN can give a metal moments that are too large, or that the real one lacks, and can choose the wrong order."], "values": {"plasma_frequency_eV": 2.44, "rms_fermi_velocity_1e5_m_per_s": 3.29, "resistivity_times_mean_free_path_1e-16_ohm_m2": 28.9, "lowest_plasma_frequency_eV": 2.11, "highest_plasma_frequency_eV": 2.99, "resistivity_times_mean_free_path_along_best_axis_1e-16_ohm_m2": 20.1, "resistivity_times_mean_free_path_along_worst_axis_1e-16_ohm_m2": 37.1, "spin_polarisation_of_current_percent": 47}, "structure": {"cell": {"a": 6.649, "c": 3.814}, "sites": [["Zr", "3f", 0.4011, 0, 0], ["Fe", "3g", 0.7648, 0, 0.5], ["Cu", "1a", 0, 0, 0], ["Ge", "2d", "1/3", "2/3", 0.5]], "relaxed_in": "r²SCAN", "starting_structure": "a calculated one from the Alexandria database"}, "ground_state": {"method": "r²SCAN", "program": "dft", "energy_above_hull_meV_per_atom": 73, "magnetic_order": "ferromagnetic"}, "notes_on_the_results": {"notes": ["The plasma frequency is 2.11 eV in the ab plane and 2.99 along c, with a root mean square of 2.44.", "The resistivity times λ is 37.1 × 10⁻¹⁶ Ω m² in the ab plane and 20.1 along c, with a harmonic mean of 28.9.", "The mean plasma frequency is 2.09 eV for the majority spin and 1.25 eV for the minority spin, which add in squares. In these sums the two spins have 0.19 and 0.15 states per eV and atom, with root-mean-square velocities of 3.74 and 2.57 × 10⁵ m/s. With one relaxation time, the current's spin polarisation is 47%, in favour of the majority spin."]}, "run_times": {"this_property": ["r²SCAN single point with band energies, 3 runs (9 atoms, 832 k-points, spin-polarised): from 21 s (bands at 56 k-points) to 38 s (bands at 320 k-points) on 16 vCPUs, summing to 80 s.", "BoltzTraP2, band interpolation and Boltzmann transport, 2 runs (9 atoms): 6 s (14 bands, 56 irreducible k-points) and 6 s (15 bands, 126 irreducible k-points) on 4 vCPUs (AMD EPYC).", "Together these used 22 vCPU-minutes."]}}